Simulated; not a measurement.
{"formula": "Zr2SeS3", "space_group": "C2/m", "property": "point defect", "of": {"defect": "F on Se's site"}, "method": {"name": "DD-RSH-CAM supercell at one k-point, with the atoms held where r²SCAN+rVV10 left them after a search in PBEsol, and corrected for its size", "program": "VASP 6.6.1, with our DFT code for the band gap and the permittivities, and pydefect 0.10.1 for the correction", "known_error": "Seventeen donors' levels were 0.19 eV from measured ones on average, but the six deeper than 0.1 eV were 0.4 off and the worst 1.7."}, "notes": ["Charges from +1 to −1 were calculated, in a supercell of 48 atoms whose images lie 9.8 Å apart. There, at one mean-value k-point, away from Γ, VASP relaxed ten defect structures with PBEsol, and then, with r²SCAN+rVV10, the best at each charge that the defect held. A relaxation stops, often at its first step in the second functional, once it is predicted to gain under 4 meV more in the first or 8 meV in the second, and that gain is counted. One that runs out of steps may have up to 50 meV left. The size correction (after Kumagai and Oba) uses a static permittivity of 5 to 46 by axis.", "Only the nearest neighbours are listed, so longer bonds may be left out.", "A shallow level's depth isn't the hybrid's own, since the model takes its mass and permittivity from the study in r²SCAN."], "caution": "Some of these results are doubtful; see the notes after them.", "structure": {"cell": {"a": 16.075, "b": 3.707, "c": 12.832, "beta": 130.54}, "sites": [["Zr", "4i", 0.2457, 0, 0.1206], ["Zr", "4i", 0.2528, 0, 0.626], ["Se", "4i", 0.1209, 0, 0.6865], ["S", "4i", 0.1314, 0, 0.1949], ["S", "4i", 0.3677, 0, 0.0549], ["S", "4i", 0.3662, 0, 0.5518]], "relaxed_in": "r²SCAN+rVV10", "starting_structure": "a calculated one from the Alexandria database"}, "values": {"host_band_gap_eV": 1.5, "stable_charges": [1, 0], "transition_levels": [{"charges": "+1/0", "above_valence_band_eV": 1.49, "below_conduction_band_eV": 0.01, "kind": "shallow donor"}]}, "ground_state": {"method": "r²SCAN+rVV10", "program": "our DFT code", "energy_above_hull_meV_per_atom": 10, "magnetic_order": "none"}, "notes_on_the_results": {"notes": ["VASP then ran DD-RSH-CAM on two of the defect's structures and on the perfect cell, with the atoms held. Those are the states that were stable in r²SCAN or might become so, and the hybrid hasn't tested any other charge. The valence-band top is the perfect cell's highest level, moved by r²SCAN's step from its k-point to the true top, and the gap of 1.5 eV is DD-RSH-CAM's by our DFT code. DD-RSH-CAM's share of exact exchange falls from 100% at short range to 12% at long range, which is the inverse of the crystal's electronic permittivity, and is half way between at 0.4 Å. Where a band edge is made of d levels whose shell isn't full, DD-RSH-CAM's gap can be far too wide: by 1 to 3 eV in the monoxides from MnO to NiO (Liu et al., 2020, J. Phys.: Condens. Matter 32, 015502). In our tests it is 0.7 eV too wide in TiO₂, whose shell is empty, and in LiCoO₂, whose cobalt has no moment, it is 6.5 eV where HSE06 gives 4.2.", "As the Fermi level rises through the gap, the defect's charge goes from +1 to 0. (+1/0) is shallow: no deeper state of its electron was found, and a hydrogen-like model with a calculated band mass of 0.51 free-electron masses binds it by roughly 0.014 eV. No negative state was found to be stable in the gap.", "Counting from the valence-band top, the study from r²SCAN+rVV10's energies, in HSE06's gap of 1.3 eV, has (+1/0) shallow, about 0.014 eV from the conduction-band bottom by a hydrogen-like model.", "At a charge of +1, it has 3 Zr at 2.32 to 2.38 Å, where Se had 3 Zr at 2.69 Å, and lies 0.9 Å off the site.", "In DD-RSH-CAM some of the charge is in a band at a charge of 0, so that state is left out.", "At a charge of −1 the extra electrons spread widely from each of the search's usual starting structures that settled in PBEsol, whose conduction band lies too low. So four distorted starting structures were relaxed again at a k-point where that band lies 0.28 eV higher. None gave a settled structure with those electrons localised in the gap. A DX centre isn't ruled out.", "These further numbers aren't settled. A state at a charge of 0 isn't counted, since some of the charge is in a band. If it is counted, then by DD-RSH-CAM's own states, at +1 and 0, (+1/0) lies 0.05 eV inside the conduction band. The energy of so spread an electron depends on the cell. At its one k-point, the perfect crystal's lowest empty level lies 0.28 eV above the conduction-band bottom, and the electron gains up to 0.21 eV by exchange with itself.", "The remaining notes are on the crystal's structure and ground state.", "At its size, the gap in r²SCAN+rVV10 is typically 20 to 40% too narrow, by our tests, and can be under half the real one."]}, "run_times": {"this_property": ["Our DFT code, r²SCAN DFPT permittivity and Born charges with their ground state (12 atoms, 80 k-points, 320-point k-mesh for the density and further k-points of its own for the field's response): 96 s on 16 vCPUs (AMD EPYC).", "Our DFT code, RPA@r²SCAN dielectric matrix at one q-point with its ground state (12 atoms, 3 k-points, 1,212 empty bands, 150 eV screening cutoff): 21 s on 16 vCPUs (AMD EPYC).", "Our DFT code, DD-RSH-CAM single point (12 atoms, 60 k-points): 1.8 min on 16 vCPUs (AMD EPYC).", "Our DFT code, DD-RSH-CAM's screened stand-in single point with band energies (12 atoms, 60 k-points, bands at 4 k-points): 3.5 min on 16 vCPUs (AMD EPYC).", "Our DFT code, r²SCAN single point, 2 runs (12 atoms): 14 s (36 k-points) and 24 s (135 k-points) on 4 vCPUs (AMD EPYC).", "Our DFT code, r²SCAN single point with band energies, 2 runs (12 atoms, 80 k-points): 9 s (bands at 69 k-points) and 15 s (bands at 157 k-points) on 16 vCPUs (AMD EPYC).", "Our DFT code, HSE06 single point with band energies (12 atoms, 60 k-points, bands at 4 k-points): 2.8 min on 16 vCPUs (AMD EPYC).", "Our DFT code, r²SCAN single point with band energies (12 atoms, 81 k-points, bands at 4 k-points): 12 s on 4 vCPUs (AMD EPYC).", "Our DFT code, r²SCAN DFPT Γ-point phonons, permittivity and Born charges with their ground state (12 atoms, 80 k-points, 320-point k-mesh for the density and further k-points of its own for the field's response): 2.5 min on 16 vCPUs (AMD EPYC).", "pydefect, finite-size charge corrections, 10 runs: 2 to 3 s each on 4 vCPUs (AMD EPYC), summing to 29 s.", "Its runs, timed or not, include those on the perfect crystal, and the semilocal search for the defect's structures."]}}